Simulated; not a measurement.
{"formula": "Ba2SrMoO6", "space_group": "I4/m", "property": "band gap", "method": {"name": "HSE06, without phonons or spin–orbit coupling, but for the values that name the coupling", "program": "dft", "known_error": "In our tests on 25 oxides of early transition metals to which it gave 2 to 4 eV, HSE06 missed the measured gap, mostly an edge of absorption, by 0.4 eV on average, and was usually too wide."}, "notes": ["HSE06's band edges were sought on its k-mesh, at points where the ground state's bands lie at or near their edges, and where its own levels pointed to a narrower gap. So a place that symmetry doesn't fix is usually taken from those bands, and is only rough.", "Coordinates of k are in the reciprocal axes of the conventional cell."], "structure": {"cell": {"a": 6.016, "c": 8.695}, "sites": [["Ba", "4d", 0, 0.5, 0.25], ["Sr", "2a", 0, 0, 0], ["Mo", "2b", 0, 0, 0.5], ["O", "4e", 0, 0, 0.2779], ["O", "8h", 0.2266, 0.3344, 0]], "relaxed_in": "r²SCAN", "starting_structure": "a calculated one from the Open Quantum Materials Database"}, "values": {"band_gap_eV": 3.62, "gap_type": "indirect", "valence_top_at": "near k = (0.27, 0.01, 0.95)", "conduction_bottom_at": "zone-boundary point k = (0.5, 0.5, 0)", "least_direct_gap_eV": 3.67, "least_direct_gap_at": "zone-boundary point k = (0.5, 0.5, 0)", "band_gap_with_spin_orbit_eV": 3.62}, "ground_state": {"method": "r²SCAN", "program": "dft", "energy_above_hull_meV_per_atom": 0, "band_gap_eV": 2.64, "magnetic_order": "none"}, "notes_on_the_results": {"notes": ["Spin–orbit coupling doesn't change the gap in r²SCAN on this structure, and so is taken not to change HSE06's."]}, "run_times": {"this_property": ["HSE06 single point with band energies (10 atoms, 4×4×4 k-mesh, bands at 2 k-points): 16 s on 16 vCPUs (AMD EPYC).", "r²SCAN+SOC single point with band energies (10 atoms, 4×4×4 k-mesh, with a search for the band edges over many further k-points): 7 s on 16 vCPUs (AMD EPYC).", "Together these used 6.1 vCPU-minutes.", "Of these, the runs added for a study of the band edges with spin–orbit coupling (methods run: r²SCAN+SOC) used 1.9 vCPU-minutes.", "A calculation may also rest on runs that weren't added for it."]}}